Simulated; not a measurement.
{"formula": "Hf2Au6Zn", "space_group": "C2/m", "property": "Bader charges", "method": {"name": "r²SCAN, with Bader's analysis of the density", "program": "our DFT code", "known_error": "In our tests on over 100 crystals, our DFT code's and VASP's mean charges of an element differed by 0.01 e in the median, and by about 0.3 e at most, in perchlorates, where our DFT code's match a calculation with all the electrons."}, "notes": ["Sites are numbered by element in the order of the structure's list, and are given only where an element's atoms differ by 0.05 e or more.", "A Bader charge is not an oxidation state: in a salt it's usually smaller, and in an alloy it also counts how the atoms share the space.", "Our own script averages the atoms' charges, and gives any maximum of the density on a bond between two like atoms of a non-metal or metalloid to those atoms.", "Electrons between the atoms, as in an electride, count as an atom's unless the density has a maximum there.", "The values leave out spin–orbit coupling."], "values": {"mean_charges_e": {"Hf": 1.91, "Au": -0.74, "Zn": 0.61}, "charges_of_unlike_sites_e": {"Au1": -0.56, "Au2": -0.83}, "mean_basin_volumes_Å3": {"Hf": 12.8, "Au": 20.5, "Zn": 12.4}}, "structure": {"cell": {"a": 4.945, "b": 15.085, "c": 4.949, "beta": 119.25}, "sites": [["Hf", "4g", 0, 0.1626, 0], ["Au", "4i", 0.3294, 0, 0.1725], ["Au", "8j", 0.1675, 0.3337, 0.3311], ["Zn", "2c", 0, 0, 0.5]], "relaxed_in": "r²SCAN", "starting_structure": "a calculated one from the Alexandria database"}, "ground_state": {"method": "r²SCAN", "program": "our DFT code", "energy_above_hull_meV_per_atom": 19, "magnetic_order": "none"}, "run_times": {"this_property": ["Our DFT code, r²SCAN single point with Bader charges (9 atoms, 600 k-points): 19 s on 16 vCPUs (AMD EPYC)."]}}